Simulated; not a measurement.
{"formula": "MgTiNi2Bi2", "space_group": "I-42d", "property": "large polarons", "method": {"name": "r²SCAN, by Fröhlich's model and Feynman's solution of it, from the band masses, the Born charges and the vibrations at Γ", "program": "dft", "known_error": "In our tests on six simple semiconductors and halides, the electrons' coupling lay within 20% of the value that follows from measurements in five (listed by Devreese, arXiv:cond-mat/0004497) and was half of it in CuCl (whose measured phonon we took from memory), and holes, edges of d or f bands and compounds of Pb, Bi or Po weren't tested."}, "notes": ["Spin–orbit coupling is left out. Where an edge is made of the levels of Bi, other than s levels, it can change that carrier's mass severalfold, and the other values change with the mass.", "Masses are in electron masses, at the polar phonons' energy from each band edge, and α is the Fröhlich coupling. The model leaves out short-range forces, which can trap a carrier whatever its α.", "Here k is in the reciprocal vectors of the cell that is given.", "The remaining notes are on the crystal's structure and ground state.", "Without spin–orbit coupling, the gap in r²SCAN of a compound of Pb, Bi or Po can be far wider than the real one, as it is in PbTe and Bi₂Te₃."], "caution": "Some of these results are doubtful; see the notes after them.", "values": {"electron_frohlich_coupling": null, "electron_polaron_binding_meV": null, "electron_polaron_mass_m_e": null, "hole_frohlich_coupling": 0.129, "hole_polaron_binding_meV": 3.7, "hole_polaron_mass_m_e": 0.69, "mean_longitudinal_polar_phonon_meV": 28}, "structure": {"cell": {"a": 6.1, "c": 12.234}, "sites": [["Mg", "4a", 0, 0, 0], ["Ti", "4b", 0, 0, 0.5], ["Ni", "8d", 0.272, 0.25, 0.125], ["Bi", "8c", 0, 0, 0.2455]], "relaxed_in": "r²SCAN", "starting_structure": "a calculated one from the Open Quantum Materials Database"}, "ground_state": {"method": "r²SCAN", "program": "dft", "energy_above_hull_meV_per_atom": 0, "magnetic_order": "none"}, "notes_on_the_results": {"notes": ["ε∞ is 26.33 and ε₀ is 32.7, and 1/ε∞ − 1/ε₀, as a mean over directions, is 0.00738. The longitudinal polar modes that screen most lie between 21 and 32 meV.", "Electrons, at a point near k = (0, 0, 0.67): the conductivity mass is 1.0, and α uses ⟨√m⟩² = 1.3. Summed over the polar modes, α is 0.19, and with a mean phonon of 28 meV the length √(ħ/2mω) is 10.1 Å. The polaron is bound by 5.4 meV, and its mass is 1.1. With the band's anisotropy, the coupling adds to the polaron's mass, to first order, as α = 0.28 would in a round band. By direction and band, the masses run from about 0.52 to 15 or more, so one mass stands for them only roughly. The conductivity mass and the polaron's mass are unsure, since they depend on how the band is interpolated and averaged between the calculated directions. None of these numbers for the electrons counts as a value, since in r²SCAN another valley, or a flat stretch of the band, lies within 0.05 eV of their edge, and the model leaves that out.", "Holes, at Γ: the conductivity mass is 0.68, and α uses ⟨√m⟩² = 0.64. Summed over the polar modes, α is 0.13, and with a mean phonon of 28 meV the length √(ħ/2mω) is 14.5 Å. The polaron is bound by 3.7 meV, and its mass is 0.69.", "Each band within 0.12 eV of an edge is calculated out to 0.4 Å⁻¹ from it, and interpolated smoothly between the calculated directions. The conductivity mass is from the carriers' mean squared speed in those bands, by Boltzmann's weights. Their kT is set to two fifths of the phonons' energy, so that a parabolic band's current would be carried at that energy.", "For the coupling and the range of masses, a band is taken as a parabola in each direction, which understates α and the polaron's mass where it flattens further out. Where it doesn't reach the phonons' energy, the parabola is fitted where it comes nearest to that, and is rough. In the coupling, a split-off band counts by its Boltzmann factor at 300 K, or is left out if it's over 0.04 eV away and flat in some direction. A polaron's mass is the conductivity mass times the factor that Feynman's whole solution gives for the ellipsoid that best fits its band.", "With so narrow a calculated gap, ε∞ and a light band's mass can be far off, and the polarons' values with them."]}, "run_times": {"this_property": ["r²SCAN DFPT Γ-point phonons, permittivity and Born charges with their ground state (12 atoms, 200 k-points, further k-points of its own for the field's response): 1.9 min on 16 vCPUs (AMD EPYC).", "r²SCAN single point with band energies, 6 runs (12 atoms, 5×5×5 k-mesh): from 21 s (bands at 1 k-point) to 72 s (bands at 50 k-points) on 4 vCPUs (Intel Xeon), summing to 3.9 min.", "r²SCAN single point with band energies, 3 runs (12 atoms, 5×5×5 k-mesh, bands at 11 k-points): 23 to 66 s each on 4 vCPUs (Intel Xeon), summing to 2.1 min.", "Together these used 54 vCPU-minutes."]}}